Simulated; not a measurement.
{"formula": "Fe3PtN", "space_group": "Pm-3m", "property": "phonon-limited electrical resistivity", "method": {"name": "Harmonic phonons and their coupling to each spin's electrons by linear response in PBEsol, without spin–orbit coupling, and then the Boltzmann equation with the spins held in the ground state's order, whose result our own script scales to the converged plasma energies", "program": "dft", "known_error": "It leaves out magnons and disorder of the spins, and in our tests it gave 0.24 to 0.79 times the measured resistivities of seven magnets that are ordered at 300 K, and Fe's current a polarisation of 21%, against 77% measured in a film (arXiv:2412.20531)."}, "notes": ["The mesh of phonons stands for a supercell 13 Å wide.", "The current is shared between the spins by Ziman's formula, as if only phonons scattered, and no collision flipped a spin.", "Magnons and disorder of the spins are left out. They add to the resistivity and mix the two spins' currents, the more so the nearer the ordering temperature is, which isn't calculated here. Spin–orbit coupling, which mixes the spins, is left out too, and may matter with Pt.", "A magnet's phonons are interpolated plainly, with no correction from the mesh for the Fermi surface, which can put λ a fifth or more off.", "These numbers are for spins that are held in order, which can itself make directions differ. If the real crystal orders only below 300 K, or not at all, then at 300 K its current isn't polarised, and any disordered moments may scatter more than the phonons do.", "It's in PBEsol since the DFT code's linear response in r²SCAN doesn't take magnets.", "The remaining notes are on the crystal's structure and ground state.", "r²SCAN can give a metal moments that are too large, or that the real one lacks, and can choose the wrong order."], "caution": "Some of these results are doubtful; see the notes after them.", "values": {"resistivity_300K_microohm_cm": 23, "current_weighted_mean_free_path_300K_nm": 8.3, "currents_spin_polarisation_towards_the_majority_percent": 54, "carriers_by_spin": {"majority": {"plasma_energy_eV": 3.5, "states_at_fermi_level_per_eV_per_atom": 0.17, "electron_phonon_coupling_lambda": 0.43, "transport_electron_phonon_coupling": 0.46}, "minority": {"plasma_energy_eV": 2.5, "states_at_fermi_level_per_eV_per_atom": 0.55, "electron_phonon_coupling_lambda": 0.7, "transport_electron_phonon_coupling": 0.69}}}, "structure": {"cell": {"a": 3.847}, "sites": [["Fe", "3c", 0, 0.5, 0.5], ["Pt", "1a", 0, 0, 0], ["N", "1b", 0.5, 0.5, 0.5]], "relaxed_in": "r²SCAN", "starting_structure": "a calculated one from the Materials Project"}, "ground_state": {"method": "r²SCAN", "program": "dft", "energy_above_hull_meV_per_atom": 0, "magnetic_order": "ferromagnetic"}, "notes_on_the_results": {"notes": ["The values aren't for the structure given, but for the one to which it relaxes again in PBEsol, where its volume is 3.8% smaller. The moments within its atoms' spheres are 13% below the ground state's, and its net moment is 7.87 μB per formula unit, against the ground state's 8.73.", "Any mean free path isn't scaled to the converged plasma energies, and its convergence wasn't checked. With an eighth of the points on the mesh for the Fermi surface, the resistivity differs by 4%. For any spin that carries much of the current, the full mesh's density of states is within 3% of the converged one. The phonons' own mesh wasn't refined."]}, "run_times": {"this_property": ["PBEsol single point, 2 runs (5 atoms, spin-polarised): 5 s (256 k-points) and 7 s (1,458 k-points) on 4 vCPUs (AMD EPYC).", "PBEsol relaxation (5 atoms, 686 k-points, spin-polarised, 5 steps): 7 s on 4 vCPUs (AMD EPYC).", "PBEsol DFPT electron–phonon coupling with its ground state and Boltzmann resistivity (5 atoms, 864 k-points, 32-point q-mesh, 16,384-point fine k- and q-mesh, spin-polarised): 13 min on 60 vCPUs (Intel Xeon).", "Together these used 13 vCPU-hours."]}}